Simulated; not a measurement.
{"formula": "MgMn2Sb4O12", "space_group": "P1", "property": "magnetic ground state among collinear orders", "method": {"name": "r²SCAN+U (U = 1.7 eV on Mn)", "program": "dft", "known_error": "On oxides and halides with a U in our tests, it told rightly whether a magnet has a net moment or is an antiferromagnet in 158 of 184, missed measured ordered moments by 0.3 μB on average, and gave an order to 10 of 11 that really have none. Its competing phases and elements may have used any of our builds. Put on one zero, their energies agreed within 0.13 meV per atom in nine of ten, but about one magnetic run in fifty ended in another state."}, "notes": ["The moments are spins alone, and a site's is that within a sphere whose radius is about 0.4 of its atom's shortest bond.", "A label such as Mn1 counts that element's sites, in the structure's order.", "The values with spin–orbit coupling rest on a further run, with no atom moved and the spins started along c. All the others leave it out.", "In our tests on oxides, the gap in r²SCAN with a U missed measured ones by 0.5 eV on average, and was about as often too wide as too narrow."], "caution": "Some of these results are doubtful; see the notes after them.", "structure": {"cell": {"a": 6.367, "b": 6.115, "c": 6.918, "alpha": 71.71, "beta": 77.4, "gamma": 87.8}, "sites": [["Mg", "1a", -0.0069, -0.0212, 0.0218], ["Mn", "1a", 0.0669, 0.4149, 0.4944], ["Mn", "1a", 0.5996, 0.2929, 0.8404], ["Sb", "1a", 0.0235, 0.4808, 0.9946], ["Sb", "1a", 0.3272, 0.8578, 0.6644], ["Sb", "1a", 0.4313, 0.7499, 0.1636], ["Sb", "1a", 0.6779, 0.1714, 0.3521], ["O", "1a", 0.0149, 0.8086, 0.8036], ["O", "1a", -0.0007, 0.1691, 0.2211], ["O", "1a", 0.0621, 0.6417, 0.1903], ["O", "1a", 0.2609, 0.7337, 0.4538], ["O", "1a", 0.3512, 0.1792, 0.462], ["O", "1a", 0.3409, 0.5302, 0.8608], ["O", "1a", 0.3467, 0.9951, 0.9], ["O", "1a", 0.6448, 0.0138, 0.1333], ["O", "1a", 0.6387, 0.8637, 0.5613], ["O", "1a", 0.7033, 0.4518, 0.0978], ["O", "1a", 0.7379, 0.3285, 0.534], ["O", "1a", 0.9775, 0.3071, 0.8151]], "relaxed_in": "r²SCAN+U (U = 1.7 eV on Mn)", "starting_structure": "a calculated one from the Materials Project"}, "values": {"magnetic_order": "ferrimagnetic", "kind_of_order_is_decided_in_this_method": true, "net_moment_μB_per_formula_unit": 0.0, "site_moments_μB": {"Mn1": 4.14, "Mn2": -4.15}, "with_spin_orbit": {"sizes_of_spin_moments_μB": {"Mn": 4.14}}, "without_it_on_the_same_k_points": {"sizes_of_spin_moments_μB": {"Mn": 4.14}}, "list_of_orders": [{"order": "spins opposed in all of the Mn1–Mn2 pairs at 3.33 Å, all at 4.47 Å, all at 5.27 Å and all of the Mn1–Mn1 pairs at 6.12 Å", "energy_meV_per_magnetic_atom": -1.3}, {"order": "spins opposed in none of the Mn1–Mn2 pairs at 3.33 Å, all at 4.47 Å, none at 5.27 Å and all of the Mn1–Mn1 pairs at 6.12 Å", "energy_meV_per_magnetic_atom": -1.3}, {"order": "spins opposed in all of the Mn1–Mn2 pairs at 3.33 Å, all at 4.47 Å, none at 5.27 Å and all of the Mn1–Mn1 pairs at 6.12 Å", "energy_meV_per_magnetic_atom": -1.2}, {"order": "the ground state's order (spins opposed in all of the Mn1–Mn2 pairs at 3.33 Å, all at 4.47 Å, all at 5.27 Å and none of the Mn1–Mn1 pairs at 6.12 Å)", "energy_meV_per_magnetic_atom": -1.2}, {"order": "parallel spins", "energy_meV_per_magnetic_atom": 0}]}, "ground_state": {"method": "r²SCAN+U", "program": "dft", "energy_above_hull_meV_per_atom": 130}, "notes_on_the_results": {"notes": ["By their coarse meshes of k-points, the list's energies can be several meV off.", "The crystal's relaxation moved far from the starting structure.", "Another structure of this formula, one from the Materials Project in space group P1 too but with its atoms arranged differently, lies 12 meV per atom below the crystal.", "Its opposed Mn moments are equal, as in an antiferromagnet, and it counts as ferrimagnetic only because no symmetry relates their sites. Spins are opposed in all of the Mn1–Mn2 pairs at 3.33 Å and in all at 4.47 Å.", "No state is clearly lower than this one, of those found from 16 collinear starts. The list's distances and energies, per Mn, are from rougher runs with fewer k-points, on the structure relaxed from parallel spins. With the full k-points, and relaxed only where that promised a gain, this state lies 1.2 meV per Mn below parallel spins. Relaxing this order promised next to no gain, so its structure is the one to which the parallel start relaxed. The list leaves out further states, from −1.2 up."]}}